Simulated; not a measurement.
{"film": "amorphous In–Ga–Zn oxide (In:Ga:Zn = 4:1:1)", "defect": "two H in an oxygen vacancy", "series": "Pairs of H in oxygen vacancies in amorphous In–Ga–Zn oxide (In:Ga:Zn = 4:1:1), from site to site", "method": "Plane-wave PAW DFT in our DFT code, at the one k-point (¼, ¼, ¼) and at the film's own fixed lattice. r²SCAN found the structures, with the middle of a smooth cutoff at 330 eV in the searches and then at 540 eV. HSE06, DD-PBE0 and HISS are single points at those structures, at 510 eV. DD-PBE0 has 1/ε∞ = 0.257 of exact exchange, by the film's calculated ε∞, and HISS is a double range-separated hybrid. An even number of electrons was relaxed without spin, and then tested for a lower magnetic state in r²SCAN, but in the hybrids only at saddles with a narrow gap. \"HSE06, relaxed\" is no single point, but has each structure converged again in HSE06. At each charge DFT relaxed starting structures about the site, and for a full shell that stayed there a learned potential proposed more. The lowest form at the site was taken, which needn't be the lowest in the cell. Where hops were searched, it then settled, step by step, into any lower minimum that it reaches with its electrons kept, either over less than 0.2 eV or, if that minimum is no hop away, by a way no higher than its lowest hop. Values are for the settled form unless they say otherwise. At charge 0 only forms with both H on metals were searched, and others may lie lower. At +2, which was searched less widely, the pair is H₂, or one H on metal with a hydroxyl near it. A formation energy has the Fermi level at the conduction edge, counts O from ½O₂ and H from ½H₂ at rest, and has Kumagai and Oba's correction for a charge's images. A level (q/q′) is the Fermi level at which those charges tie. Levels are counted from the same method's conduction edge in the perfect cell, with its atoms at rest, so a negative one is in the gap and a positive one in the band. That edge is at Γ, from a 2×2×2 mesh. Electrons that spread over more than a quarter of the atoms are the band's, and give no value. Atoms' shares and charges, lengths and harmonic wavenumbers are r²SCAN's. A free energy adds the ideal gas and three modes for each atom that comes or goes, and no other change in the film's vibrations or edges. To see whether the glass itself had relaxed, each full shell's form was undone, with any missing O put back in the best of up to 25 holes. A form one hop away wasn't, and may include such a gain. It's the end of one of the lowest few hops, and others may end lower. In, Ga and Zn count as bonded to O within 2.65, 2.35 and 2.5 Å, and to H within 2.45, 2.2 and 2.25. A bond to O is broken or made if it passes that by 0.15 Å on both sides. Coordinates are in Å from the O, the vacant site, the H or the middle of two H.", "film's_making": "The film is modelled by 7 cubic, periodic and stoichiometric cells of 174 atoms, with no surface and no hydrogen of their own. A learned potential cooled each from a melt, at 10 K/ps from 1,900 to 700 K, at no pressure. 1 more of this film's cells was dropped for beginning to crystallise. r²SCAN relaxed the cells to zero pressure, though a cube keeps a shear stress of about 1 GPa, and aged them: it put a vacancy (neutral, and +2) or a proton at each O, or a hydride beside each metal atom, relaxed, undid that and relaxed again, and kept any form that was over 0.04 eV lower with no O–O or metal–metal bond. A wider search can still find lower ones. A sputtered or ALD film isn't made so, and its structure may differ.", "known_errors": "At 34 sites r²SCAN's search was repeated with twice the effort and another seed. Of their 60 forms, 49 kept their energy within 0.05 eV. Seven came out lower, by up to 0.4 eV (about 30% of r²SCAN's gap), and four higher, by up to 0.75. Forms in five compositions were relaxed again in cells eight times as large, in r²SCAN at the lower cutoff and with no new search. Some bare vacancies then gave their electrons to the band, and fell by 0.4 to 1.5 eV (30% of r²SCAN's gap or more), so the small cell can hold forms that a film wouldn't. They were all three neutral ones whose filled level lay within 0.3 eV of the conduction edge, three of 13 from there to 0.7, and seven of nine at +1 within 0.6, but none of 13 deeper forms. With electrons kept at the defect, 39 levels moved by 0.05 eV (root mean square; 4% of that gap), and 81 formation energies by 0.06, but 20 others, in which more than five atoms move over 0.5 Å, by 0.18 (15%). At the same structures, 16 r²SCAN levels differed in VASP by 0.04 eV, and 40 formation energies by 0.07 (root mean squares; 3 and 5% of the gap). From each method's conduction edge, 29 levels lay on average 0.57 eV higher in r²SCAN than in the RPA with G₀W₀'s edge, and 0.40 higher in HSE06 (19 and 14% of G₀W₀'s gap). DD-PBE0's and HISS's differed from the RPA's by 2 and 5% of it (root mean squares), though their gaps are 17% wider.", "lab_check": "We found no measured thermodynamic level or formation energy of this defect in an amorphous film, so those and their trends with composition are unchecked. HSE06's gap of amorphous InGaZnO₄ is 21% under measured ones, and DD-PBE0's and HISS's are 8 to 9% over.", "cell": {"atoms": "In48 Ga12 Zn12 O102", "side_Å": 13.24, "film's_density_g/cm³": 6.37}, "site": "cell 7, site 169 (In4), an O that was chosen at random, apart from its cell's others", "that_O_in_the_perfect_film": {"its_metals_(and_how_many_O_each_has)": "In at 2.13 Å (6 O), In at 2.18 Å (6 O), In at 2.26 Å (5 O), In at 2.32 Å (6 O)", "Bader_charge_e": -1.3, "electron's_potential_energy_over_the_mean_at_O_eV": -0.04, "atoms_within_3.5_Å_xyz": "O 0.00 0.00 0.00; In -1.75 1.06 -0.60; In -0.93 -0.52 1.90; In -0.07 -1.56 -1.64; In 2.14 0.66 -0.61; O -2.11 -0.85 -1.61; O 1.63 -0.59 -2.25; O 2.63 0.30 1.37; O -2.83 0.15 0.96; O -0.59 1.50 2.64; O 1.46 2.75 0.82; O 0.62 -1.55 2.78; O 0.60 -3.17 -0.40; Ga -0.24 2.90 1.48; O -1.16 2.04 -2.41; O -1.95 -2.58 1.06; O -1.76 2.99 0.37"}, "cell's_gap_eV": {"r²SCAN": 1.05, "HSE06": 2.12, "DD-PBE0": 2.87, "HISS": 3.0, "HSE06, relaxed": 2.22}, "calculated_static_permittivity_in_the_correction": 14.0, "charges": [{"charge": "+2", "starting_structures": "31, of which 3 went to another place or bonding", "hydrogen_is": "one H on metal and a hydroxyl", "hydrogen": [{"nearest_O_Å": 2.72, "its_metals": "In at 1.95 Å (5 O), In at 2.03 Å (5 O)", "other_H_Å": 3.746, "Bader_charge_e": -0.48}, {"nearest_O_Å": 0.991, "next_O_Å": 1.85, "between_those_O_Å": 2.83, "nearest_O's_metals": "In at 2.14 Å (5 O), In at 2.30 Å (5 O), In at 2.34 Å (5 O)", "other_H_Å": 3.746, "Bader_charge_e": 0.6}], "from_the_chosen_site_Å": 1.54, "film's_change": {"furthest_move": "O by 0.35 Å"}, "atoms_within_3.5_Å_xyz": "O 0.43 0.04 -1.73; H -1.52 0.92 0.59; H 1.52 -0.92 -0.59; In 1.02 1.59 -0.38; O 1.14 0.98 1.58; In -1.36 -0.95 -1.53; O -0.72 -2.35 -0.06; O 2.07 -1.33 0.13; In 1.19 -0.95 2.26; O -0.76 -0.78 3.11; In -2.36 0.23 2.30; O 3.09 1.37 -0.80; O -3.27 -0.12 -1.21", "H's_wavenumbers_cm⁻¹": [3233, 1174, 1149, 937, 934, 650], "formation_energy_eV": {"r²SCAN": 2.35, "HSE06": 2.49, "DD-PBE0": 3.16, "HISS": 3.5, "HSE06, relaxed": 2.6}, "of_which_the_images'_correction_in_r²SCAN_eV": 0.39, "to_add_for_a_free_energy_eV": {"for its O, against 0.2 bar of O₂": {"100 °C": -0.38}, "for its H, against 0.05 bar of H₂": {"100 °C": 0.73}, "note": "Those two gases can't be in equilibrium together. In H₂, water sets a far lower potential for O, which wasn't calculated."}}, {"charge": "+1", "starting_structures": "2, of which 1 trapped their charge elsewhere in the film and 1 gave electrons to the conduction band", "no_form": "r²SCAN found none here, and the hybrids weren't tried."}, {"charge": "0", "starting_structures": "36", "hydrogen_is": "two H on metals", "hydrogen": [{"nearest_O_Å": 2.605, "its_metals": "In at 1.87 Å (5 O), In at 2.04 Å (4 O)", "other_H_Å": 2.28, "Bader_charge_e": -0.47}, {"nearest_O_Å": 2.478, "its_metals": "In at 1.80 Å (5 O), In at 2.22 Å (4 O)", "other_H_Å": 2.28, "Bader_charge_e": -0.47}], "from_the_chosen_site_Å": 0.14, "film's_change": {"furthest_move": "O by 0.31 Å", "bonds_made": "1 Zn–O"}, "atoms_within_3.5_Å_xyz": "H -0.07 -1.11 0.27; H 0.07 1.11 -0.27; In -1.69 0.99 -0.65; In -0.92 -0.70 1.88; In 2.18 0.62 -0.74; In -0.07 -1.85 -1.63; O 2.40 0.20 1.27; O -2.00 -0.92 -1.61; O 1.50 -0.68 -2.25; O -2.75 0.00 0.89; O -0.57 1.35 2.53; Ga -0.24 2.77 1.37; O 1.52 2.79 0.82; O 0.61 -1.69 2.83; O -1.82 2.94 0.33; O -1.27 1.96 -2.58", "H's_wavenumbers_cm⁻¹": [1555, 1389, 944, 751, 627, 591], "formation_energy_eV": {"r²SCAN": 4.3, "HSE06": 4.07, "DD-PBE0": 4.08, "HISS": 4.31, "HSE06, relaxed": 4.08}, "a_lower_form_one_hop_away": {"hop": "H moves among the metals", "barrier_in_r²SCAN_eV": 0.93, "formation_energy_eV": {"r²SCAN": 4.18, "HSE06": 4.02, "DD-PBE0": 4.02, "HISS": 4.25, "HSE06, relaxed": 4.05}}, "to_add_for_a_free_energy_eV": {"for its O, against 0.2 bar of O₂": {"100 °C": -0.38}, "for its H, against 0.05 bar of H₂": {"100 °C": 0.59, "250 °C": 0.83}, "note": "Those two gases can't be in equilibrium together. In H₂, water sets a far lower potential for O, which wasn't calculated."}}], "level_(+2/0)_from_the_conduction_edge_eV": {"r²SCAN": 0.98, "HSE06": 0.79, "DD-PBE0": 0.46, "HISS": 0.4, "HSE06, relaxed": 0.74}, "that_level_with_the_lower_forms_one_hop_away_eV": {"r²SCAN": 0.91, "HSE06": 0.77, "DD-PBE0": 0.43, "HISS": 0.37, "HSE06, relaxed": 0.73}, "stable_charge_at_the_conduction_edge,_before_any_hop": {"r²SCAN": "+2", "HSE06": "+2", "DD-PBE0": "+2", "HISS": "+2", "HSE06, relaxed": "+2"}, "those_methods_agree_on_it": true, "note_on_the_runs": "A run of rough relaxations has up to four, with the time of all and the steps of the longest.", "run_times": ["rough r²SCAN relaxations of a search, in our DFT code, 21 runs (174 to 175 atoms): 54 to 447 s each on 8 vCPUs (AMD EPYC).", "relaxations with a learned potential, and not DFT, 2 runs (175 atoms): 6 to 7 s each on one shared H100.", "r²SCAN relaxation and single point, in our DFT code, 2 runs (175 atoms): 232 to 271 s each on 8 vCPUs (AMD EPYC).", "single points in HSE06, DD-PBE0, HISS, with the search for lower states, in our DFT code, 3 runs (174 to 175 atoms): 43 to 51 s each on one H200.", "HSE06 relaxation and single point, in our DFT code, 3 runs (174 to 175 atoms): 30 to 33 s each on one H200.", "r²SCAN force constants by finite differences, in our DFT code, 3 runs (174 to 175 atoms): 288 to 878 s each on 8 vCPUs (AMD EPYC).", "the molecule O₂ in each method, in our DFT code (2 atoms): 58 s on one H200.", "the molecule H₂ in each method, in our DFT code (2 atoms): 136 s on one H200.", "rough r²SCAN relaxations of a search, in our DFT code (174 atoms): 11 s on one H200.", "r²SCAN relaxation and single point, in our DFT code (174 atoms): 15 s on one H200.", "single points in r²SCAN, HSE06, DD-PBE0, HISS, with the search for lower states, in our DFT code (174 atoms): 137 s on one H200.", "single points in HSE06, with the search for lower states, in our DFT code (174 atoms): 41 s on one H200."]}